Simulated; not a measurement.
{"what": "The least recoil energy that knocks Ti off a surface, as in sputtering and in the ion step of plasma atomic layer etching", "surface": "TiN(111), with a full layer of O in the places of the next N, and H on one O in three", "kick": "It's given to the Ti atom, along the outward normal.", "series": "Other records change the material, its ending, the modifier, its coverage, the kicked atoms or the angle.", "method": "Born–Oppenheimer molecular dynamics in plane-wave PAW DFT, with r²SCAN in VASP, a cutoff of 400 eV and no dipole correction. It has a shifted 2×2 mesh, Gaussian smearing of 0.2 eV, whose free energy it follows, and the PAW files H, N, O and Ti_pv.", "search": "The kicked atoms are given one common velocity, and the rest start still, at 0 K. Velocity Verlet moves them on VASP's forces, with no thermostat and a time step that keeps each move under about 0.1 Å. As bonds stretch, the electrons are solved again from spin-polarised starts, and a lower state is taken. A trial near the threshold then goes back to about where that state became the lower. The energy that it still gains is added to the outward motion of the kicked atoms and their ligands. A trial ends once the leading atom has turned back, or has come clear, with whatever it carries, by 2.5 Å more than the covalent radii's sum and at least 4 Å, or by 0.8 Å less once it's over the whole slab and pulled by under 0.2 eV/Å. One that does neither in 1.6 ps or 700 steps, or that nears the slab's next image, counts as not leaving. One that is clear counts as leaving if it has energy to spare. That is its kinetic energy along the normal, less the binding that remains and the numerical drift of the total energy, of which a hot molecule, or one with atoms that weren't kicked, is charged only its rise's share. The binding comes from the slab and the fragment calculated apart, each neutral and as it stands. Kicks are tried until one that takes it off and one that doesn't lie within 6%. That assumes that a stronger kick never does less, which can fail where the atom runs into others or can take them with it.", "limits": "This is one site and one direction, and counts only the first flight. What leaves is taken to be neutral, and the electrons stay in their lowest state that was found. Their total spin is free to change, which a real flight may be too quick for, and would then cost more. There are no vibrations, which would spread the threshold, and no spin–orbit coupling, which would lower it for a heavy open-shell atom. It isn't the ion energy at which sputtering begins, since an ion passes on only part of its energy, and that has to be turned outwards.", "check_against_measurements": "Three thresholds in r²SCAN were checked against electron-beam damage. A threshold's largest part is the energy to free an atom, which was checked by 24 elements' cohesive energies, without zero-point or spin–orbit terms. In r²SCAN those are a mean of 0.36 eV (6%) off, and the differences between elements 0.51 eV (25%), of which 94% have the right sign. The three thresholds meet the marks that were set beforehand, and those differences miss theirs, of 20%. Neither check has a surface of this sort, so it's unchecked.", "slab": "Ti₄₈H₄N₃₆O₂₄, over 93 Å². The slab was cut from the bulk crystal, with 7 atomic layers, of which 4 are Ti. The lowest 3 are held at the bulk's places. A held layer of O covers its back. The full, ordered layer is an idealised ending. Its lattice is r²SCAN+rVV10's, from our DFT code. Its free atoms were relaxed in r²SCAN in VASP, to a largest force of 0.04 eV/Å.", "threshold_in_r²SCAN": {"no_threshold": "The search was stopped before any trial had given a result, for want of computing time."}, "the_kicked_atoms": {"about": "In r²SCAN, before the kick. Bonds are judged by distance, up to 1.25 times the covalent radii's sum, but none is counted between a compound's cations, and only one for an H on a non-metal. Bader's charges scatter by about 0.1 e between like atoms.", "kicked_mass_Da": 47.9, "depth_of_the_Ti_under_the_highest_atom_Å": 2.11, "bonds_to_the_rest_Å": {"Ti–N": [2.04, 2.12, 2.12], "Ti–O": [1.97, 1.98, 2.13]}, "in_the_way": "Going straight, a kicked Ti would pass 1.80 Å from O 84. They're 2.13 Å apart at rest, and their covalent radii sum to 2.26. So it probably has to squeeze past, and the threshold may not be a measure of its bonds alone.", "Bader_charges_e": {"the_kicked_Ti": 1.93, "mean_of_the_atoms_that_hold_it": {"N": -1.78, "O": -1.24}}}, "frozen_removal_energy": {"about": "The energy to take the kicked atoms far away with every atom frozen, theirs and the slab's, as single points on the r²SCAN structure. The slab and the free atoms are each neutral, and each the lowest that a few starting spins led to. The other methods start from r²SCAN's electronic states, and only rVV10 has long-range dispersion. Nothing relaxes, so it's more than a desorption energy.", "eV": {"r²SCAN": 9.86, "r²SCAN+rVV10": 10.19, "PBEsol": 11.31, "RPBE": 9.12}, "the_methods": "agree that it costs energy", "spread_eV": 2.19, "spread_%_of_r²SCAN's": 22.2, "moments_in_r²SCAN_μB": {"free Ti": 4, "the slab that is left": 0.01}, "note": "That is r²SCAN's lowest state of the free atom, but the real one's has 2 unpaired electrons, by ASE's table."}, "tests_of_the_method": {"The frozen removal energy in r²SCAN on a shifted 3×3 mesh": {"eV": 9.91, "difference_eV": 0.05, "difference_%": 0.5}}, "structure": {"about": "In Å, with atoms counted from 0.", "cell": [[10.347, 0.0, 0.0], [-5.174, 8.961, 0.0], [0.0, 0.0, 24.3]], "symbols": ["Ti", "Ti", "Ti", "Ti", "Ti", "Ti", "Ti", "Ti", "Ti", "Ti", "Ti", "Ti", "N", "N", "N", "N", "N", "N", "N", "N", "N", "N", "N", "N", "Ti", "Ti", "Ti", "Ti", "Ti", "Ti", "Ti", "Ti", "Ti", "Ti", "Ti", "Ti", "N", "N", "N", "N", "N", "N", "N", "N", "N", "N", "N", "N", "Ti", "Ti", "Ti", "Ti", "Ti", "Ti", "Ti", "Ti", "Ti", "Ti", "Ti", "Ti", "N", "N", "N", "N", "N", "N", "N", "N", "N", "N", "N", "N", "Ti", "Ti", "Ti", "Ti", "Ti", "Ti", "Ti", "Ti", "Ti", "Ti", "Ti", "Ti", "O", "H", "O", "O", "H", "O", "O", "O", "O", "H", "O", "O", "H", "O", "O", "O", "O", "O", "O", "O", "O", "O", "O", "O", "O", "O", "O", "O"], "positions": [[-1.725, 2.987, 2.95], [-1.725, 5.974, 2.95], [-4.312, 7.468, 2.95], [0.862, 1.494, 2.95], [0.862, 4.481, 2.95], [3.449, 0.0, 2.95], [3.449, 2.987, 2.95], [3.449, 5.974, 2.95], [0.862, 7.468, 2.95], [6.036, 1.494, 2.95], [6.036, 4.481, 2.95], [8.623, 0.0, 2.95], [0.0, 2.987, 4.17], [0.0, 5.974, 4.17], [-2.587, 7.468, 4.17], [2.587, 1.494, 4.17], [2.587, 4.481, 4.17], [5.174, 0.0, 4.17], [5.174, 2.987, 4.17], [5.174, 5.974, 4.17], [2.587, 7.468, 4.17], [7.761, 1.494, 4.17], [-2.587, 4.481, 4.17], [0.0, 0.0, 4.17], [-0.862, 1.494, 5.389], [-0.862, 4.481, 5.389], [-3.449, 5.974, 5.389], [1.725, 0.0, 5.389], [1.725, 2.987, 5.389], [-0.862, 7.468, 5.389], [4.312, 1.494, 5.389], [4.312, 4.481, 5.389], [1.725, 5.974, 5.389], [6.898, 0.0, 5.389], [6.898, 2.987, 5.389], [4.312, 7.468, 5.389], [0.86, 1.497, 6.624], [0.86, 4.478, 6.621], [-1.727, 5.978, 6.624], [-1.727, 8.958, 6.621], [3.453, 2.988, 6.624], [0.866, 7.468, 6.624], [6.034, 1.497, 6.624], [6.034, 4.478, 6.621], [3.447, 5.978, 6.624], [3.447, 8.958, 6.621], [-1.721, 2.988, 6.624], [-4.308, 7.468, 6.624], [5.172, 8.961, 7.854], [0.0, 2.989, 7.864], [7.759, 4.48, 7.854], [-2.586, 7.47, 7.864], [2.586, 1.492, 7.854], [-0.001, 5.973, 7.854], [-0.002, 8.961, 7.854], [5.174, 2.99, 7.864], [2.585, 4.48, 7.854], [2.587, 7.47, 7.864], [7.76, 1.492, 7.854], [5.173, 5.973, 7.854], [-3.443, 8.949, 9.09], [1.71, 2.987, 9.091], [-0.856, 4.469, 9.091], [-0.877, 7.468, 9.09], [4.316, 1.502, 9.089], [1.729, 5.983, 9.09], [1.731, 8.949, 9.091], [6.883, 2.987, 9.091], [4.318, 4.469, 9.091], [4.296, 7.468, 9.091], [-0.858, 1.502, 9.09], [-3.445, 5.983, 9.089], [5.96, 7.467, 10.278], [0.899, 1.429, 10.278], [8.547, 2.987, 10.278], [-1.688, 5.909, 10.278], [3.486, 0.066, 10.288], [0.9, 4.547, 10.288], [0.786, 7.467, 10.278], [6.072, 1.428, 10.278], [3.373, 2.986, 10.278], [3.486, 5.909, 10.278], [8.661, 0.066, 10.288], [6.074, 4.547, 10.288], [-2.59, 7.464, 11.419], [-2.592, 7.462, 12.385], [2.584, 1.489, 11.303], [-0.003, 2.984, 11.419], [-0.005, 2.981, 12.385], [-0.003, 5.97, 11.302], [-0.003, 8.957, 11.302], [2.583, 4.476, 11.302], [2.584, 7.464, 11.418], [2.581, 7.462, 12.385], [7.757, 1.489, 11.302], [5.171, 2.984, 11.418], [5.169, 2.98, 12.385], [5.171, 5.97, 11.303], [5.17, 8.957, 11.302], [7.757, 4.477, 11.302], [6.898, 2.987, 2.0], [6.898, 0.0, 2.0], [4.312, 7.468, 2.0], [4.312, 4.481, 2.0], [4.312, 1.494, 2.0], [1.725, 5.974, 2.0], [1.725, 2.987, 2.0], [1.725, 0.0, 2.0], [-0.862, 7.468, 2.0], [-0.862, 4.481, 2.0], [-0.862, 1.494, 2.0], [-3.449, 5.974, 2.0]], "held_atoms": [0, 1, 2, 3, 4, 5, 6, 7, 8, 9, 10, 11, 12, 13, 14, 15, 16, 17, 18, 19, 20, 21, 22, 23, 24, 25, 26, 27, 28, 29, 30, 31, 32, 33, 34, 35, 100, 101, 102, 103, 104, 105, 106, 107, 108, 109, 110, 111], "kicked_atoms": [72], "direction_of_the_kick": [0, 0, 1]}, "run_times": ["r²SCAN relaxation in VASP (112 atoms): 3,045 s on 32 vCPUs (AMD EPYC).", "single point in VASP (r²SCAN), 4 runs (111 to 112 atoms): 672 to 1,435 s each on 32 vCPUs (AMD EPYC, Intel Xeon).", "single points of a free atom or molecule in VASP, in several spin states (r²SCAN) (1 atoms): 1,972 s on 16 vCPUs (AMD EPYC).", "single points in VASP (r²SCAN, r²SCAN+rVV10, PBEsol, RPBE), 2 runs (111 to 112 atoms): 599 to 795 s each on 32 vCPUs (AMD EPYC, Intel Xeon).", "single points of a free atom or molecule in VASP, in several spin states (r²SCAN, r²SCAN+rVV10, PBEsol, RPBE) (1 atoms): 1,097 s on 16 vCPUs (AMD EPYC).", "r²SCAN single point in VASP, with Bader's charges by critic2 (112 atoms): 766 s on 32 vCPUs (AMD EPYC)."]}